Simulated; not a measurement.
{"formula": "CsPbI3", "space_group": "Pnma", "property": "the gap, split-off energies, and Rashba and valley splittings of an insulator", "method": {"name": "a study of the band edges with spin–orbit coupling, starting from the crystal as relaxed in r²SCAN+rVV10", "program": "dft", "settings": {"functional": "r2SCAN"}, "run_in": "r²SCAN with spin–orbit coupling", "as_run": ["The DFT code calculated the crystal again in r²SCAN with spin–orbit coupling, self-consistently and with no atom moved."], "in_general": "The DFT code finds the band edges self-consistently with spin–orbit coupling, on the ground state's structure. A Rashba or other linear coefficient is half the slope at which the spins' branches part, from where time reversal joins them. In r²SCAN, split-off energies lie typically 5% under the measurements in Carrier and Wei (arXiv:cond-mat/0403409). One giant Rashba splitting matches Sakano's photoemission (arXiv:1205.3005). The gaps are too narrow. The DFT code gives the levels and spins. Our own scripts take their differences and slopes, and take the crystal field out of a split-off energy by Hopfield's model.", "caveats": ["Two forms have this group. This is the black perovskite, and the yellow form is calculated apart."]}, "notes": ["The DFT code calculated the crystal again in r²SCAN with spin–orbit coupling, self-consistently and with no atom moved.", "The crystal has an inversion, which with time reversal keeps every level twofold, so no band's spins are split."], "structure": {"cell": {"a": 9.057, "b": 12.462, "c": 8.275}, "sites": [["Cs", "4c", 0.09, 0.25, 0.4608], ["Pb", "4a", 0, 0, 0], ["I", "4c", 0.4975, 0.25, 0.5826], ["I", "8d", 0.1898, 0.5392, 0.6788]], "relaxed_in": "r²SCAN+rVV10", "starting_structure": "a measured one from the Crystallography Open Database"}, "values": {"band_gap_with_spin–orbit_coupling_in_r²SCAN_in_eV": 1.0, "split-off_energy_of_the_valence_edge_in_r²SCAN_in_eV": null, "spin_splitting_at_the_valence_edge_in_r²SCAN_in_meV": 0, "linear_coefficient_of_the_valence_edge's_spin_splitting_in_r²SCAN_in_eV_Å": 0, "share_of_Rashba's_pattern_in_the_valence_edge's_spins_in_r²SCAN_in_%": 0, "share_of_the_valence_edge's_spins_on_one_axis_in_r²SCAN_in_%": null, "overall_share_of_the_valence_edge's_spins_on_one_axis_in_r²SCAN_in_%": null, "split-off_energy_of_the_conduction_edge_in_r²SCAN_in_eV": null, "spin_splitting_at_the_conduction_edge_in_r²SCAN_in_meV": 0, "linear_coefficient_of_the_conduction_edge's_spin_splitting_in_r²SCAN_in_eV_Å": 0, "share_of_Rashba's_pattern_in_the_conduction_edge's_spins_in_r²SCAN_in_%": 0, "share_of_the_conduction_edge's_spins_on_one_axis_in_r²SCAN_in_%": null, "overall_share_of_the_conduction_edge's_spins_on_one_axis_in_r²SCAN_in_%": null, "valley_splitting_of_the_valence_edge_in_r²SCAN_in_meV": 0}, "notes_on_the_results": {"notes": ["Band gap with the coupling: 1.00 eV, direct, at Γ, against 2.08 eV without it.", "Without the coupling, neither edge is a threefold level that lies clear of the other bands, so no split-off energy is given."]}, "run_times": {"this_calculation": ["r²SCAN single point (20 atoms, 18 k-points): 33 s on 4 vCPUs (Intel Xeon).", "r²SCAN single point (20 atoms, 54 k-points): 19 s on 16 vCPUs (AMD EPYC).", "r²SCAN single point with band energies (20 atoms, 18 k-points, bands at 47 k-points): 37 s on 16 vCPUs (AMD EPYC).", "r²SCAN single point with band energies (20 atoms, 18 k-points, bands at 4 k-points): 46 s on 4 vCPUs (Intel Xeon).", "r²SCAN+SOC single point with band energies (20 atoms, 18 k-points, with a search for the band edges over many further k-points): 41 s on 16 vCPUs (AMD EPYC).", "Together these used 31 vCPU-minutes."]}}